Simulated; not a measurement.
{"formula": "Zn2MnSbO6", "space_group": "P1", "property": "relaxed structure and formation energy", "method": {"name": "r²SCAN+U (U = 1.7 eV on Mn)", "program": "dft", "known_error": "On oxides and halides with a U in our tests, it missed measured formation enthalpies by 0.03 eV per atom and volumes by 1% on average. Its competing phases and elements may have used one too. Put on one zero, their energies agreed within 0.13 meV per atom in nine of ten, but about one magnetic run in fifty ended in another state."}, "notes": ["A learned potential took the relaxation's first steps, and DFT finished it. No distortion of lower symmetry was looked for, except any that an order of spins or orbitals brings, so the crystal may be unstable against one.", "The values with spin–orbit coupling rest on a further run, with no atom moved and the spins started along c. All the others leave it out.", "The hull is built from a list of measured and predicted phases of these elements, in the same method. Most of those were relaxed by a learned potential and then loosely by DFT, which in a few left the potential's cell as it was.", "The energies of the metals with a U, and of O₂, F₂ and Cl₂, each have a shift that is fitted to measured formation enthalpies.", "A label such as Zn1 counts that element's sites, in the structure's order.", "The formation energy is relative to hcp Zn, Mn's fitted energy, rhombohedral Sb and O₂'s fitted energy.", "Its gap is called direct or indirect in the zone of the magnetic cell, which is twice as large as the crystal's primitive cell and folds its bands.", "In our tests on oxides, the gap in r²SCAN with a U missed measured ones by 0.5 eV on average, and was about as often too wide as too narrow.", "r²SCAN+U can choose the wrong magnetic order, or give one to a crystal that really has none."], "caution": "Some of these results are doubtful; see the notes after them.", "structure": {"cell": {"a": 5.074, "b": 5.203, "c": 5.343, "alpha": 63.14, "beta": 89.91, "gamma": 62.11}, "sites": [["Zn", "1a", 0, 0, 0], ["Zn", "1a", 0.4829, 0.0186, 0.4925], ["Mn", "1a", 0.267, 0.4602, 0.8409], ["Sb", "1a", 0.7694, 0.4551, 0.3479], ["O", "1a", 0.046, 0.2935, 0.1195], ["O", "1a", 0.1568, 0.2933, 0.6281], ["O", "1a", 0.3894, 0.5625, 0.1153], ["O", "1a", 0.5261, 0.5789, 0.6158], ["O", "1a", 0.6765, 0.9191, 0.1515], ["O", "1a", 0.8644, 0.9902, 0.6202]], "relaxed_in": "r²SCAN+U (U = 1.7 eV on Mn)", "before_relaxation": {"source": "a calculated one from the Alexandria database", "space_group": "P1", "cell": {"a": 5.155, "b": 5.276, "c": 5.427, "alpha": 63.07, "beta": 89.87, "gamma": 62.04}, "sites": [["Zn", "1a", 0, 0, 0], ["Zn", "1a", 0.4828, 0.0207, 0.4902], ["Mn", "1a", 0.2675, 0.4601, 0.8411], ["Sb", "1a", 0.7702, 0.4539, 0.3493], ["O", "1a", 0.0474, 0.2913, 0.1219], ["O", "1a", 0.1569, 0.29, 0.6305], ["O", "1a", 0.39, 0.5594, 0.1194], ["O", "1a", 0.5294, 0.5774, 0.6173], ["O", "1a", 0.676, 0.9193, 0.1516], ["O", "1a", 0.8662, 0.988, 0.6214]]}}, "values": {"formation_energy_eV_per_atom": -1.76, "energy_above_hull_meV_per_atom": 41, "band_gap_eV": 1.55, "gap_is_direct": true, "least_direct_gap_eV": 1.55, "density_g_per_cm3": 6.25, "volume_Å3_per_atom": 10.72, "magnetic_order": "antiferromagnetic", "kind_of_order_is_decided_in_this_method": true, "net_moment_μB_per_formula_unit": 0.0, "formation_energy_with_spin_orbit_eV_per_atom": -1.755, "band_gap_with_spin_orbit_eV": 1.55, "dimensions_of_bonding": 3, "is_polar": true, "nearest_neighbours_Å": {"Mn–O": 1.91, "Sb–O": 1.95, "Zn–O": 1.96}, "neighbours": {"Zn1": "6 O (5 at 1.96 to 2.30 and 1 at 2.59 Å) [ZnO₆ octahedron, uneven bonds, angles 69 to 115°]", "Zn2": "6 O at 1.97 to 2.43 Å [ZnO₆ octahedron, uneven bonds, angles 69 to 115°]", "Mn": "6 O at 1.91 to 2.31 Å [MnO₆ octahedron, uneven bonds, angles 82 to 100°]", "Sb": "6 O at 1.95 to 2.03 Å [SbO₆ octahedron, angles 82 to 98°]", "O1, O2 and O3": "1 Mn at 1.93 to 1.99 Å, 1 Sb at 1.99 to 2.03 Å and 2 Zn (1 at 2.00 to 2.01 and 1 at 2.30 to 2.43 Å)", "O4": "1 Mn at 1.91 Å, 2 Zn at 1.97 and 2.59 Å and 1 Sb at 2.02 Å", "O5": "1 Sb at 1.95 Å, 2 Zn at 1.96 and 2.22 Å and 1 Mn at 2.31 Å", "O6": "2 Zn at 1.97 and 2.17 Å, 1 Sb at 1.98 Å and 1 Mn at 2.23 Å"}, "shortest_distances_of_other_pairs_Å": {"Zn–Mn": 3.01, "Zn–Sb": 3.01, "Zn–Zn": 3.65, "Mn–Sb": 3.66}, "lowest_mixture_of_other_formulas": [{"formula": "ZnMn2O4", "space_group": "I4_1/amd", "share_of_atoms": 0.35, "formation_energy_eV_per_atom": -1.969, "structure_is_from": "the Materials Project"}, {"formula": "Zn7Sb2O12", "space_group": "Cmme", "share_of_atoms": 0.35, "formation_energy_eV_per_atom": -1.715}, {"formula": "ZnSb2O6", "space_group": "P4_2/mnm", "share_of_atoms": 0.3, "formation_energy_eV_per_atom": -1.703, "structure_is_from": "the Materials Project"}], "energy_above_that_mixture_meV_per_atom": 41}, "notes_on_the_results": {"notes": ["Through its 6 O, Zn1 shares a face with 1 Sb, edges with 3 Mn, and corners with 6 Zn (Zn–O–Zn 115 to 127°) and 3 Sb. Through its 6 O, Zn2 shares a face with 1 Mn, edges with 3 Sb, and corners with 6 Zn (Zn–O–Zn 115 to 127°) and 3 Mn. Through its 6 O, Mn shares a face with 1 Zn, edges with 3 Zn, and corners with 3 Zn and 6 Sb. Through its 6 O, Sb shares a face with 1 Zn, edges with 3 Zn, and corners with 3 Zn and 6 Mn.", "Another structure of this formula, one from the Materials Project in space group P2_1/m, lies 44 meV per atom above the crystal.", "Occupations of the d shells' natural orbitals, out of 1 for each spin, with U = 1.7 eV on Mn: Mn, majority 1.00 × 2, 0.99, 0.98, 0.45 and minority 0.24, 0.13, 0.09, 0.06 × 2.", "The electrons with a U may settle in several states, and this is the lowest that a search found in this cell."]}, "run_times": {"relaxation_and_ground_state": ["The learned potential PET-OMat, first guess at the structure, which DFT may not use (10 atoms): 13 s on 4 vCPUs (AMD EPYC).", "r²SCAN+U single point, 10 runs (spin-polarised): from 14 s (10 atoms, 90 k-points, light settings) to 29 s (10 atoms, 100 k-points) on 4 vCPUs (AMD EPYC), summing to 3.2 min.", "r²SCAN+U single point, 10 runs (spin-polarised): from 9 s (20 atoms, 48 k-points, light settings) to 53 s (20 atoms, 192 k-points) on 16 vCPUs (AMD EPYC), summing to 2.8 min.", "r²SCAN+U search for the lowest filling of the orbitals, 2 runs (spin-polarised, light settings): 12 s (20 atoms, 12 k-points) and 13 s (10 atoms, 3×3×3 k-mesh) on 4 vCPUs (AMD EPYC).", "r²SCAN+U relaxation (10 atoms, 100 k-points, spin-polarised, 6 steps): 20 s on 16 vCPUs (AMD EPYC).", "r²SCAN+U single point with band energies, 4 runs (20 atoms, spin-polarised): from 13 s (32 k-points, bands at 15 k-points) to 60 s (192 k-points, bands at 152 k-points) on 16 vCPUs (AMD EPYC), summing to 2.6 min.", "r²SCAN+U+SOC single point with band energies (20 atoms, 32 k-points, bands at 15 k-points): 1.9 min on 16 vCPUs (AMD EPYC).", "Together these used 2.3 vCPU-hours."]}}